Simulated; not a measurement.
{"formula": "Bi4Si3O12", "space_group": "I-43d", "property": "formation and cohesive energy", "units": {"formation energy": "eV per atom", "cohesive energy": "eV per atom"}, "notes": ["The measured volume is a single paper's, mostly at room temperature, and other papers' can differ from it by 1 or 2%.", "These energies are for 0 K, without zero-point motion, and without spin–orbit coupling unless their method names it.", "The starting structure is a measured one from the Crystallography Open Database, with 38 atoms in the primitive cell.", "A method without structure_from relaxed the crystal itself. Its time sums all of its runs on this crystal, with any search of magnetic orders. A method with structure_from starts from that ground state, whose runs its time leaves out, and so does one with relaxed_again_from, which then relaxes the crystal by its own method. Runs on elements and free atoms, which many crystals share, are mostly left out too. Machines differ, so like runs' times can differ severalfold. K-points are counted before symmetry."], "calculated": {"the local density approximation": [{"method": "LDA", "program": "our DFT code", "notes": ["Its PAW files were made for PBE, and in tests two programs' LDA formation energies typically differed by 0.01 eV per atom, and by 0.02 in oxides."], "values": {"formation energy": -2.315}, "volume_above_measured_percent": -3.8, "vCPU_hours": 0.35, "longest_run": "Our DFT code, LDA relaxation (38 atoms, 3×3×3 k-mesh, 7 steps): 82 s on 4 vCPUs (AMD EPYC)"}], "GGAs": [{"method": "BLYP", "program": "our DFT code", "values": {"formation energy": -2.047}, "volume_above_measured_percent": 9.8, "vCPU_hours": 0.67, "longest_run": "Our DFT code, BLYP relaxation (38 atoms, 3×3×3 k-mesh, 9 steps): 1.9 min on 4 vCPUs (AMD EPYC)"}, {"method": "PBE", "program": "our DFT code", "values": {"formation energy": -2.002}, "volume_above_measured_percent": 5.0, "vCPU_hours": 0.68, "longest_run": "Our DFT code, PBE relaxation (38 atoms, 3×3×3 k-mesh, 7 steps): 89 s on 4 vCPUs (AMD EPYC)"}, {"method": "PBEsol", "program": "our DFT code", "values": {"formation energy": -2.072}, "volume_above_measured_percent": -0.2, "vCPU_hours": 0.37, "longest_run": "Our DFT code, PBEsol relaxation (38 atoms, 3×3×3 k-mesh, 7 steps): 87 s on 4 vCPUs (AMD EPYC)"}, {"method": "revPBE", "program": "our DFT code", "values": {"formation energy": -1.865}, "volume_above_measured_percent": 9.0, "vCPU_hours": 0.71, "longest_run": "Our DFT code, revPBE relaxation (38 atoms, 3×3×3 k-mesh, 7 steps): 96 s on 4 vCPUs (AMD EPYC)"}, {"method": "RPBE", "program": "our DFT code", "values": {"formation energy": -1.86}, "volume_above_measured_percent": 10.4, "vCPU_hours": 0.54, "longest_run": "Our DFT code, RPBE relaxation (38 atoms, 3×3×3 k-mesh, 7 steps): 99 s on 4 vCPUs (AMD EPYC)"}], "GGAs with dispersion forces": [{"method": "BEEF-vdW", "program": "VASP 6.6.1", "values": {"formation energy": -2.033}, "volume_above_measured_percent": 6.1}, {"method": "optB86b-vdW", "program": "VASP 6.6.1", "values": {"formation energy": -2.133}, "volume_above_measured_percent": 0.7}, {"method": "optB88-vdW", "program": "VASP 6.6.1", "values": {"formation energy": -2.186}, "volume_above_measured_percent": 1.7}, {"method": "PBE+D3", "program": "our DFT code", "values": {"formation energy": -2.063}, "volume_above_measured_percent": 1.0, "vCPU_hours": 0.46, "longest_run": "Our DFT code, PBE+D3 relaxation (38 atoms, 3×3×3 k-mesh, 7 steps): 87 s on 4 vCPUs (AMD EPYC)"}, {"method": "rev-vdW-DF2", "program": "VASP 6.6.1", "values": {"formation energy": -2.123}, "volume_above_measured_percent": 1.3}, {"method": "revPBE+D3", "program": "our DFT code", "values": {"formation energy": -1.985}, "volume_above_measured_percent": 0.5, "vCPU_hours": 0.48, "longest_run": "Our DFT code, revPBE+D3 relaxation (38 atoms, 3×3×3 k-mesh, 7 steps): 88 s on 4 vCPUs (AMD EPYC)"}, {"method": "rVV10", "program": "VASP 6.6.1", "values": {"formation energy": -2.144}, "volume_above_measured_percent": 3.2}, {"method": "vdW-DF-cx", "program": "VASP 6.6.1", "values": {"formation energy": -2.084}, "volume_above_measured_percent": -0.3}, {"method": "vdW-DF2", "program": "VASP 6.6.1", "values": {"formation energy": -2.185}, "volume_above_measured_percent": 8.7}, {"method": "vdW-DF3-opt2", "program": "VASP 6.6.1", "values": {"formation energy": -2.155}, "volume_above_measured_percent": 0.7}], "meta-GGAs": [{"method": "LAK", "program": "VASP 6.6.1", "values": {"formation energy": -2.194}, "volume_above_measured_percent": 3.5}, {"method": "MS2", "program": "VASP 6.6.1", "values": {"formation energy": -2.025}, "volume_above_measured_percent": -0.3}, {"method": "revTPSS", "program": "VASP 6.6.1", "notes": ["In our tests this functional took one or more elements, which it isn't run on, to energies that seem too low by over 0.1 eV per atom. A compound could do the same."], "values": {"formation energy": -2.051}, "volume_above_measured_percent": 0.7}, {"method": "r²SCAN", "program": "our DFT code", "values": {"formation energy": -2.179, "cohesive energy": 5.19}, "volume_above_measured_percent": 0.7, "vCPU_hours": 0.67, "H100_GPU_hours": 0.0011, "longest_run": "Our DFT code, r²SCAN single point with band energies (38 atoms, 3×3×3 k-mesh, bands at 19 k-points): 3.2 min on 4 vCPUs (AMD EPYC 7R43)"}, {"method": "r²SCAN", "program": "VASP 6.6.1", "values": {"formation energy": -2.176, "cohesive energy": 5.16}, "volume_above_measured_percent": 0.6}, {"method": "r²SCAN+D3", "program": "our DFT code", "values": {"formation energy": -2.212}, "volume_above_measured_percent": -1.0, "vCPU_hours": 0.67, "longest_run": "Our DFT code, r²SCAN+D3 single point (38 atoms, 3×3×3 k-mesh, spin-polarised): 69 s on 4 vCPUs (AMD EPYC)"}, {"method": "r²SCAN+D4", "program": "our DFT code", "values": {"formation energy": -2.224}, "volume_above_measured_percent": -0.7, "vCPU_hours": 0.59, "longest_run": "Our DFT code, r²SCAN+D4 single point (38 atoms, 3×3×3 k-mesh, spin-polarised): 70 s on 4 vCPUs (AMD EPYC)"}, {"method": "r²SCAN+rVV10", "program": "our DFT code", "values": {"formation energy": -2.229, "cohesive energy": 5.32}, "volume_above_measured_percent": -1.3, "vCPU_hours": 0.9, "longest_run": "Our DFT code, r²SCAN+rVV10 relaxation (38 atoms, 3×3×3 k-mesh, 6 steps): 74 s on 16 vCPUs (Intel Xeon)"}, {"method": "SCAN", "program": "VASP 6.6.1", "values": {"formation energy": -2.097}, "volume_above_measured_percent": -0.2}, {"method": "r²SCAN+rVV10, corrected for spin–orbit coupling", "program": "our DFT code", "structure_from": "r²SCAN+rVV10", "spin_orbit_shift_from": {"formation energy": "r²SCAN+rVV10+SOC in our DFT code"}, "values": {"formation energy": -2.124}, "vCPU_hours": 0.95, "longest_run": "Our DFT code, r²SCAN+rVV10+SOC single point with band energies (38 atoms, 3×3×3 k-mesh, bands at 9 k-points): 1.8 min on 16 vCPUs (AMD EPYC)"}, {"method": "r²SCAN, corrected for spin–orbit coupling", "program": "our DFT code", "structure_from": "r²SCAN", "spin_orbit_shift_from": {"formation energy": "r²SCAN+SOC in our DFT code"}, "values": {"formation energy": -2.073}, "vCPU_hours": 1.0, "H100_GPU_hours": 0.002, "longest_run": "Our DFT code, r²SCAN+SOC single point with band energies (38 atoms, 3×3×3 k-mesh, bands at 10 k-points): 3.9 min on 16 vCPUs (Intel Xeon)"}], "hybrid functionals": [{"method": "B3LYP", "program": "our DFT code", "values": {"formation energy": -2.127}, "volume_above_measured_percent": 6.1, "vCPU_hours": 1.4, "longest_run": "Our DFT code, B3LYP single point with band energies (38 atoms, 2×2×2 k-mesh, bands at 2 k-points): 98 s on 16 vCPUs (Intel Xeon)"}, {"method": "HSE06", "program": "our DFT code", "values": {"formation energy": -2.04}, "volume_above_measured_percent": 2.1, "vCPU_hours": 2.4, "longest_run": "Our DFT code, HSE06 relaxation (38 atoms, 2×2×2 k-mesh, 6 steps): 3.5 min on 16 vCPUs (AMD EPYC)"}, {"method": "HSE06+D3", "program": "our DFT code", "values": {"formation energy": -2.09}, "volume_above_measured_percent": -2.5, "vCPU_hours": 2.5, "longest_run": "Our DFT code, HSE06+D3 relaxation (38 atoms, 2×2×2 k-mesh, 5 steps): 4.4 min on 16 vCPUs (Intel Xeon)"}, {"method": "HSEsol", "program": "our DFT code", "values": {"formation energy": -2.107}, "volume_above_measured_percent": -1.5, "vCPU_hours": 2.2, "longest_run": "Our DFT code, HSEsol relaxation (38 atoms, 2×2×2 k-mesh, 6 steps): 4.7 min on 16 vCPUs (Intel Xeon)"}, {"method": "PBE0", "program": "our DFT code", "values": {"formation energy": -2.054}, "volume_above_measured_percent": 1.9, "vCPU_hours": 1.4, "longest_run": "Our DFT code, PBE0 single point with band energies (38 atoms, 3×3×3 k-mesh, bands at 3 k-points): 1.8 min on 16 vCPUs (AMD EPYC)"}, {"method": "r²SCAN0", "program": "our DFT code", "values": {"formation energy": -2.17}, "volume_above_measured_percent": -0.5, "vCPU_hours": 1.2, "longest_run": "Our DFT code, r²SCAN0 single point with band energies (38 atoms, 3×3×3 k-mesh, bands at 3 k-points): 93 s on 16 vCPUs (AMD EPYC)"}, {"method": "r²SCANh", "program": "our DFT code", "values": {"formation energy": -2.176}, "volume_above_measured_percent": 0.3, "vCPU_hours": 1.2, "longest_run": "Our DFT code, r²SCANh single point with band energies (38 atoms, 3×3×3 k-mesh, bands at 3 k-points): 1.9 min on 16 vCPUs (Intel Xeon)"}, {"method": "HSE06, corrected for spin–orbit coupling", "program": "our DFT code", "structure_from": "HSE06", "spin_orbit_shift_from": {"formation energy": "r²SCAN+SOC in our DFT code"}, "values": {"formation energy": -1.935}, "vCPU_hours": 4.0, "longest_run": "Our DFT code, HSE06+SOC single point with band energies (38 atoms, 2×2×2 k-mesh, bands at 3 k-points): 5.3 min on 32 vCPUs (AMD EPYC)"}]}, "without_a_value": [{"methods": ["AM05 in VASP"], "why": "It ran, and gave no value of this that we count. Its report says: Elemental O couldn't be calculated in AM05, so there is no formation energy."}, {"methods": ["OFR2 in VASP"], "why": "Our set-up doesn't run it."}]}